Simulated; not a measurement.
{"formula": "Sn7GeO16", "space_group": "Immm", "property": "point defect", "of": {"defect": "interstitial Sn"}, "method": {"name": "r²SCAN supercell at one k-point, searched from several starting structures in PBEsol, corrected for its size, and set against HSE06's band edges", "program": "VASP 6.6.1, with our DFT code for the band edges and the permittivity, and pydefect 0.10.1 for the correction", "known_error": "This sort of defect wasn't checked systematically, but donors' levels deeper than 0.1 eV were 0.4 eV from measured ones on average, and anion vacancies' 0.6 eV; formation energies were 0.5 eV off for Schottky and Frenkel pairs, nearly all in halides, and a like calculation of neutral oxygen vacancies was 0.8 eV off."}, "notes": ["Charges from +4 to 0 were calculated, in a supercell of 120 atoms whose images lie 12.3 Å apart. There, at one mean-value k-point, away from Γ, VASP relaxed 17 defect structures with PBEsol, and then, with r²SCAN, the best at each charge that the defect held. A relaxation stops, often at its first step in the second functional, once it is predicted to gain under 4 meV more in the first or 8 meV in the second, and that gain is counted. One that runs out of steps may have up to 50 meV left. The size correction (after Kumagai and Oba) uses a static permittivity of 9.9 to 13.1 by axis.", "The remaining notes are on the crystal's structure and ground state.", "The gap of an oxide of Zn, Cd, In or tetravalent Sn in r²SCAN is often half the real one."], "caution": "Some of these results are doubtful; see the notes after them.", "structure": {"cell": {"a": 6.671, "b": 6.682, "c": 12.634}, "sites": [["Sn", "2a", 0, 0, 0], ["Sn", "4i", 0, 0, 0.2544], ["Sn", "4j", 0.5, 0, 0.1233], ["Sn", "4j", 0.5, 0, 0.3765], ["Ge", "2c", 0.5, 0.5, 0], ["O", "4e", 0.3035, 0, 0], ["O", "4f", 0.2051, 0.5, 0], ["O", "8l", 0, 0.1872, 0.3849], ["O", "8l", 0, 0.1944, 0.1268], ["O", "8m", 0.3064, 0, 0.2491]], "relaxed_in": "r²SCAN", "starting_structure": "an ordered model of a disordered alloy, made by putting other elements into a structure from the Materials Project or the Crystallography Open Database and relaxing it with the learned potential PET-OMat"}, "values": {"host_band_gap_eV": 2.84, "stable_charges": [4, 3], "further_charges_may_be_stable": true, "transition_levels": [{"charges": "+4/+3", "above_valence_band_eV": null, "below_conduction_band_eV": null}], "formation_energy_with_fermi_level_at_valence_band_top_eV": {"+4": -5.45, "+3": null}, "formation_energy_with_fermi_level_in_mid_gap_eV": 0.22, "growth_for_these_energies": {"favours_the_defect": "most", "chemical_potentials_from_elements_at_0_K_eV": {"Sn": -0.15}, "in_equilibrium_with": ["the phases into which the crystal would decompose, in its place", "elemental Ge", "solid SnO₂ from the Materials Project"]}, "opposite_growth": {"chemical_potentials_from_elements_at_0_K_eV": {"Sn": -3.41}, "in_equilibrium_with": ["the phases into which the crystal would decompose, in its place", "O₂ gas at 1000 K and 1 bar", "solid GeO₂ from the Materials Project"], "adds_to_formation_energy_eV": 3.25}}, "ground_state": {"method": "r²SCAN", "program": "our DFT code", "energy_above_hull_meV_per_atom": 20, "magnetic_order": "none"}, "notes_on_the_results": {"notes": ["Aligned by the mean electrostatic potential, HSE06's valence-band top lies 0.90 eV below r²SCAN's, and its conduction-band bottom 0.17 eV above r²SCAN's, whose gap is 1.76 eV with the supercell's settings. These values leave out spin–orbit coupling, which hardly changes the ground state's gap. Unless it is said below, a deep level stays put while those edges move, so its depth changes by that edge's shift.", "The level (+4/+3) isn't settled: at a charge of +3, no state was found that holds its electron, but with a calculated band mass of 0.23 free-electron masses that would be bound too tightly for a hydrogen-like model. It isn't known whether the defect can turn negative.", "At a charge of +4, it has 5 O at 1.93 to 2.33 Å, and one Sn atom has moved 1.9 Å away from it.", "These energies put the crystal 20 meV per atom above its competing phases of other formulas, which is within the functional's error, so it is taken as level with them, which narrows the chemical potentials' range or fixes them. From its element at 0 K, whatever else that would form, it costs 0.15 eV less.", "These further numbers aren't settled. States at a charge of +1 and 0 aren't counted, since some of the charge is in a band. If they are counted, then by r²SCAN's own states, at +4, +1 and 0, (+4/+1) lies 0.02 eV below the conduction-band bottom, and (+1/0) lies 0.74 eV inside the conduction band. A carrier in a wide orbital is counted from its band edge there, and moves with it from r²SCAN to HSE06. The energy of so spread an electron depends on the cell. At its one k-point, the perfect crystal's lowest empty level lies 0.70 eV above the conduction-band bottom. With a calculated band mass of 0.23 free-electron masses, a hydrogen-like model would bind the electron at a charge of +3 by roughly 0.35 eV, though it doesn't hold for so tight an orbit.", "Whether a charge more negative than +3 is stable isn't known, since that turns on an energy that this method can't give.", "These numbers aren't settled, and are only for information. With the Fermi level at the valence-band top, the formation energy came out at −2.87 eV or less at a charge of +3, −0.23 eV or less at +2, 2.52 eV or less at +1 and 5.33 eV or less at 0. A bound isn't a run's energy, but that of the next charge with a weakly bound carrier added.", "O₂ is taken as no richer than at 1000 K and 1 bar, and all else is at 0 K. With the Fermi level less than 1.36 eV above the valence-band top its energy is below zero, so it would form until it had pushed the Fermi level back.", "The size correction reaches 2.8 eV, so the energy at a charge of +4 is less sure. Only its likeliest places were calculated, so a lower one may have been missed. Only the nearest neighbours are listed, so longer bonds may be left out. HSE06 often makes so wide a gap too narrow, by a few tenths of an eV or, in the widest, by over 2 eV, so levels may lie further from one edge or both than is given, and one just inside the true gap may be missed. The edges' error also passes into the formation energies of charged states, and of those with a shallow or localised carrier."]}, "run_times": {"this_property": ["Our DFT code, r²SCAN single point (24 atoms, 32 k-points): 11 s on 4 vCPUs (AMD EPYC).", "Our DFT code, HSE06 single point (24 atoms, 32 k-points): 51 s on 16 vCPUs (AMD EPYC).", "Our DFT code, r²SCAN single point with band energies (24 atoms, 75 k-points, bands at 4 k-points): 14 s on 4 vCPUs (AMD EPYC).", "Our DFT code, r²SCAN DFPT Γ-point phonons, permittivity and Born charges with their ground state (24 atoms, 72 k-points, further k-points of its own for the field's response): 2.2 min on 16 vCPUs (AMD EPYC).", "pydefect, finite-size charge corrections, 14 runs: 2 to 4 s each on 4 vCPUs (AMD EPYC), summing to 44 s.", "Its runs, timed or not, include those on the perfect crystal, and any on an element, but not those behind its hull of competing phases."]}}